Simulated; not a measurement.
{"formula": "C6H13Cl2Fe2NO11", "space_group": "Cc", "property": "surface energy and band edges", "of": {"face": "(1 1 -1)", "terminations": ["O, with O at 0.34 Å, O at 0.46 Å and H at 0.58 Å beneath it as cut", "O, with C at 0.13 Å beneath it as cut"]}, "method": {"name": "r²SCAN+U+rVV10 (U = 2.5 eV on Fe) on a slab", "program": "dft"}, "notes": ["The cut parts a slightly buckled plane of atoms, and a face that ends in the whole plane can have very different values.", "The slab's two sides differ, so its energy and stress are their means, and any pair of numbers is in the order of the terminations.", "With a U, the d or f electrons at a face may have several states, and no other was sought.", "The slab is bare and stoichiometric. A learned potential (PET-OMat) chose its cut.", "The remaining notes are on the crystal's structure and ground state.", "In our tests on oxides, the gap in r²SCAN with a U missed measured ones by 0.5 eV on average, and was about as often too wide as too narrow.", "r²SCAN+U+rVV10 can choose the wrong magnetic order, or give one to a crystal that really has none."], "caution": "Some of these results are doubtful; see the notes after them.", "structure": {"cell": {"a": 9.024, "b": 14.482, "c": 12.971, "beta": 113}, "sites": [["N", "4a", 0.0027, 0.1112, 0.0004], ["H", "4a", 0.0353, 0.2426, 0.9464], ["H", "4a", -0.0108, 0.0725, 0.9306], ["H", "4a", 0.072, 0.0583, 0.3749], ["H", "4a", 0.1231, 0.1113, 0.0513], ["H", "4a", 0.161, 0.4273, 0.5591], ["H", "4a", 0.1924, 0.323, 0.4045], ["H", "4a", 0.2424, 0.2194, 0.3548], ["H", "4a", 0.2796, 0.3262, 0.3034], ["H", "4a", 0.3285, 0.5516, 0.5856], ["H", "4a", 0.389, 0.4217, 0.8404], ["H", "4a", 0.4469, 0.2588, 0.5464], ["H", "4a", 0.4403, 0.4223, 0.5416], ["H", "4a", 0.3909, 0.4873, 0.6931], ["Fe", "4a", 0.0325, 0.2988, 0.6205], ["Fe", "4a", 0.4083, 0.0395, 0.8999], ["C", "4a", 0.0589, 0.4296, 0.7912], ["C", "4a", 0.1655, 0.1677, 0.7912], ["C", "4a", 0.2804, 0.2906, 0.3778], ["C", "4a", 0.2905, 0.1833, 0.7399], ["C", "4a", 0.3783, 0.0847, 0.2238], ["C", "4a", 0.4462, 0.2916, 0.4706], ["O", "4a", 0.0374, 0.2124, 0.7512], ["O", "4a", 0.0615, 0.3902, 0.5222], ["O", "4a", 0.098, 0.4788, 0.8774], ["O", "4a", 0.1526, 0.3908, 0.755], ["O", "4a", 0.202, 0.1101, 0.8698], ["O", "4a", 0.255, 0.2424, 0.6627], ["O", "4a", 0.2837, 0.0419, 0.2553], ["O", "4a", 0.3356, 0.4881, 0.6107], ["O", "4a", 0.3401, 0.1392, 0.1416], ["O", "4a", 0.4153, 0.1359, 0.7794], ["O", "4a", 0.4649, 0.4668, 0.8345], ["Cl", "4a", 0.344, 0.065, 0.5079], ["Cl", "4a", 0.3815, 0.307, 0.9923]], "relaxed_in": "r²SCAN+U+rVV10 (U = 2.5 eV on Fe)", "starting_structure": "a measured one from the Crystallography Open Database", "slab": {"atoms": 210, "thickness_A": 22.1, "surface_cell": {"a": 8.53, "b": 12.58, "gamma": 80.4}}}, "values": {"mean_surface_energy_J_per_m2": null, "ionisation_energy_eV": null, "electron_affinity_eV": null}, "ground_state": {"method": "r²SCAN+U+rVV10", "program": "dft", "energy_above_hull_meV_per_atom": 101, "magnetic_order": "ferrimagnetic"}, "notes_on_the_results": {"notes": ["As cut, the slab has an electric field inside, from a polar cut or from charge that passes between its sides, and it wasn't relaxed. Another termination of this face needn't have one. Such a field tilts a slab's levels, and makes its energy depend on its thickness. So its figures are unreliable, and none is given as a value.", "The cut breaks 2.8 Fe–O (1.93 to 2.03 Å) and 0.9 C–C (1.53 Å) bonds per nm², besides 1.9 H···O (1.81 to 2.03 Å) and 0.9 H···Cl (2.39 Å) hydrogen bonds, for the two new faces together.", "The remaining notes are on the crystal's structure and ground state.", "Its opposed Fe moments are equal, as in an antiferromagnet, and it counts as ferrimagnetic only because no symmetry relates their sites."], "on_the_method": {"known_error": "None applies, since it gives no value."}}, "run_times": {"this_property": ["The learned potential PET-OMat, first guess at the structure, which DFT may not use (70 atoms): 24 s on 4 vCPUs (AMD EPYC).", "The learned potential PET-OMat, screening and relaxations of candidate slabs, 10 runs: from 10 s (at most 96 atoms) to 16 min (at most 200 atoms, 1 face) on 16 vCPUs, summing to 64 min.", "r²SCAN+U+rVV10 single point, 18 runs (spin-polarised): from 51 s (70 atoms, 24 k-points) to 18 min (140 atoms, 24 k-points, cell with vacuum) on 16 vCPUs (AMD EPYC), summing to 2.1 h.", "r²SCAN+U+rVV10 single point, 4 runs (210 atoms, spin-polarised, cell with vacuum): from 17 min (35 k-points) to 43 min (24 k-points) on 32 vCPUs, summing to 1.9 h.", "r²SCAN+U+rVV10 relaxation in a fixed cell, 3 runs (140 atoms, spin-polarised, cell with vacuum): from 6.7 min (4 k-points, 21 steps) to 19 min (12 k-points, 14 steps) on 16 vCPUs (AMD EPYC), summing to 36 min.", "r²SCAN+U+rVV10 relaxation in a fixed cell (210 atoms, 12 k-points, spin-polarised, cell with vacuum, 12 steps): 32 min on 32 vCPUs (AMD EPYC).", "r²SCAN+U+rVV10 single point with band energies, 2 runs (spin-polarised): 29 s (70 atoms, 12 k-points, bands at 1 k-point) and 20 min (210 atoms, 24 k-points, bands at 14 k-points, cell with vacuum) on 16 vCPUs (AMD EPYC).", "HSE06 single point with band energies (70 atoms, 12 k-points, bands at 2 k-points, spin-polarised): 68 s on 32 vCPUs (AMD EPYC).", "Together these used 143 vCPU-hours.", "These runs were for 6 cuts of its faces together."]}}